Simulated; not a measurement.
{"material": "amorphous Ta₀.₉Ca₀.₁O₂.₃₅ on GaN", "family": "amorphous insulators on GaN and silicon carbide", "design": {"channel": "GaN", "host": "Ta", "guest": "Ca", "share": 0.1, "nitrogen": 0}, "what": "one periodic stack of amorphous Ta₀.₉Ca₀.₁O₂.₃₅ and GaN(0001), with two interfaces", "formula": "Ca3Ga120Ta28H18N120O82", "method": "Quenched from the melt with the learned potential PET-MAD, and partly relaxed in r²SCAN with the channel's inner planes held. The barriers use this stack's line-up, HSE06 edges for the channel, and dielectric-dependent PBE0 edges for the vibrating glass. The channel is two mirrored halves, whose backs are capped with hydrogen and face each other across a gap.", "check_against_measurements": {"summary": "Barriers for holes were compared with 18 photoemission values from three groups, mostly of simple oxides on GaN. A change of insulator within one group's values was 0.63 eV off, against 1.03 eV for predicting no change, but among the metal oxides alone it was hardly better than predicting no change. Barriers for electrons failed the same check (1.6 eV off, no better than no change), and oxynitrides, the interface's own dipole and the other properties are unchecked.", "properties": {"barrier for holes": {"bar": "missed, with an error in a change of 0.63 eV, where 0.5 was allowed and predicting no change gives 1.03", "least_change_taken_as_resolved": "0.65 eV"}}, "failed": {"barrier for electrons": "an error in a change of 1.63 eV, against a bar of 0.50 and 1.60 for predicting no change"}}, "known_limit": "Against 12 measured cases on GaN and SiC, ten of this method's conduction edges were within about 0.8 eV, as often high as low. MgO's was about 3 eV too low, and that of an oxide of Al and Ti 1.5 eV too high. So a change in the barrier for electrons between insulators was no better than predicting none.", "caveats": ["By our own rule, a cell is partly crystallised if its cations' strongest Bragg peak is over half a perfect crystal's. Glassy ones have 0.15 to 0.4 of it, and some lie between.", "The hybrid's gaps of these glasses can miss those of real films by about 2 eV either way. Silica's is 9.9 eV against a measured 8.9 (Afanas'ev and Stesmans, 2000), and MgO's barriers on GaN are 2.3 eV for holes and 0.1 for electrons, against a measured 1.2 and 2.8 (Supardan and colleagues, 2019)."], "against_photoemission": "This very pair wasn't compared. In the check's Ta₂O₅ on GaN, the insulator's conduction edge over the channel's valence edge is 0.78 eV above one group's measured value, and the barrier for holes is 0.44 eV above one group's measured value. This design may miss by another amount.", "quench_ps": 13.8, "partly_crystallised": false, "strongest_bragg_peak_of_the_cations": 0.23, "barriers_ev": {"electrons": 1.425, "holes": 1.148}, "r2scan_gap_at_one_k_point_ev": 2.337, "largest_force_left_ev_angstrom": 0.101, "structure_from_learned_potential": {"lattice_angstrom": [[9.567, 5.524, 0.0], [-9.567, 5.524, 0.0], [0.0, 0.0, 46.998]], "sites_fractional": [["Ga", 0.9982, 0.5037, 0.5998], ["Ga", 0.1481, 0.82, 0.5962], ["Ga", 0.9974, 0.9999, 0.5949], ["Ga", 0.1682, 0.337, 0.5968], ["Ga", 0.3353, 0.6645, 0.5954], ["Ga", 0.3315, 0.166, 0.5996], ["Ga", 0.5016, 0.4991, 0.5979], ["Ga", 0.6668, 0.8343, 0.5957], ["Ga", 0.4914, 0.9941, 0.5946], ["Ga", 0.6638, 0.3357, 0.5963], ["Ga", 0.8538, 0.6718, 0.5967], ["Ga", 0.8335, 0.1674, 0.5958], ["N", 0.1681, 0.6631, 0.5836], ["N", 0.3212, 0.9952, 0.5842], ["N", 0.1663, 0.1684, 0.5847], ["N", 0.3368, 0.4994, 0.5829], ["N", 0.4999, 0.8306, 0.5819], ["N", 0.4951, 0.3307, 0.5832], ["N", 0.6745, 0.6662, 0.5861], ["N", 0.832, 0.0012, 0.5821], ["N", 0.6627, 0.1653, 0.5846], ["N", 0.8325, 0.4963, 0.583], ["N", 0.9995, 0.8417, 0.5799], ["N", 0.0003, 0.3358, 0.5836], ["Ga", 0.1664, 0.6656, 0.542], ["Ga", 0.3304, 0.9997, 0.5422], ["Ga", 0.1673, 0.1671, 0.5424], ["Ga", 0.3339, 0.4996, 0.5416], ["Ga", 0.4999, 0.8326, 0.541], ["Ga", 0.4987, 0.3328, 0.542], ["Ga", 0.6681, 0.6661, 0.5427], ["Ga", 0.8335, 0.0002, 0.5411], ["Ga", 0.6666, 0.167, 0.5419], ["Ga", 0.8339, 0.4994, 0.5418], ["Ga", 0.9999, 0.8343, 0.54], ["Ga", 0.0005, 0.3345, 0.5422], ["N", 0.0, 0.5, 0.5281], ["N", 0.1667, 0.8333, 0.5281], ["N", 0.0, 0.0, 0.5281], ["N", 0.1667, 0.3333, 0.5281], ["N", 0.3333, 0.6667, 0.5281], ["N", 0.3333, 0.1667, 0.5281], ["N", 0.5, 0.5, 0.5281], ["N", 0.6667, 0.8333, 0.5281], ["N", 0.5, 0.0, 0.5281], ["N", 0.6667, 0.3333, 0.5281], ["N", 0.8333, 0.6667, 0.5281], ["N", 0.8333, 0.1667, 0.5281], ["Ga", 0.0, 0.5, 0.4865], ["Ga", 0.1667, 0.8333, 0.4865], ["Ga", 0.0, 0.0, 0.4865], ["Ga", 0.1667, 0.3333, 0.4865], ["Ga", 0.3333, 0.6667, 0.4865], ["Ga", 0.3333, 0.1667, 0.4865], ["Ga", 0.5, 0.5, 0.4865], ["Ga", 0.6667, 0.8333, 0.4865], ["Ga", 0.5, 0.0, 0.4865], ["Ga", 0.6667, 0.3333, 0.4865], ["Ga", 0.8333, 0.6667, 0.4865], ["Ga", 0.8333, 0.1667, 0.4865], ["N", 0.1667, 0.6667, 0.4729], ["N", 0.3333, 1.0, 0.4729], ["N", 0.1667, 0.1667, 0.4729], ["N", 0.3333, 0.5, 0.4729], ["N", 0.5, 0.8333, 0.4729], ["N", 0.5, 0.3333, 0.4729], ["N", 0.6667, 0.6667, 0.4729], ["N", 0.8333, 1.0, 0.4729], ["N", 0.6667, 0.1667, 0.4729], ["N", 0.8333, 0.5, 0.4729], ["N", 0.0, 0.8333, 0.4729], ["N", 1.0, 0.3333, 0.4729], ["Ga", 0.1667, 0.6667, 0.4312], ["Ga", 0.3333, 1.0, 0.4312], ["Ga", 0.1667, 0.1667, 0.4312], ["Ga", 0.3333, 0.5, 0.4312], ["Ga", 0.5, 0.8333, 0.4312], ["Ga", 0.5, 0.3333, 0.4312], ["Ga", 0.6667, 0.6667, 0.4312], ["Ga", 0.8333, 1.0, 0.4312], ["Ga", 0.6667, 0.1667, 0.4312], ["Ga", 0.8333, 0.5, 0.4312], ["Ga", 0.0, 0.8333, 0.4312], ["Ga", 1.0, 0.3333, 0.4312], ["N", 0.0, 0.5, 0.4176], ["N", 0.1667, 0.8333, 0.4176], ["N", 0.0, 0.0, 0.4176], ["N", 0.1667, 0.3333, 0.4176], ["N", 0.3333, 0.6667, 0.4176], ["N", 0.3333, 0.1667, 0.4176], ["N", 0.5, 0.5, 0.4176], ["N", 0.6667, 0.8333, 0.4176], ["N", 0.5, 0.0, 0.4176], ["N", 0.6667, 0.3333, 0.4176], ["N", 0.8333, 0.6667, 0.4176], ["N", 0.8333, 0.1667, 0.4176], ["Ga", 0.0, 0.5, 0.3759], ["Ga", 0.1667, 0.8333, 0.3759], ["Ga", 0.0, 0.0, 0.3759], ["Ga", 0.1667, 0.3333, 0.3759], ["Ga", 0.3333, 0.6667, 0.3759], ["Ga", 0.3333, 0.1667, 0.3759], ["Ga", 0.5, 0.5, 0.3759], ["Ga", 0.6667, 0.8333, 0.3759], ["Ga", 0.5, 0.0, 0.3759], ["Ga", 0.6667, 0.3333, 0.3759], ["Ga", 0.8333, 0.6667, 0.3759], ["Ga", 0.8333, 0.1667, 0.3759], ["N", 0.1667, 0.6667, 0.3623], ["N", 0.3333, 1.0, 0.3623], ["N", 0.1667, 0.1667, 0.3623], ["N", 0.3333, 0.5, 0.3623], ["N", 0.5, 0.8333, 0.3623], ["N", 0.5, 0.3333, 0.3623], ["N", 0.6667, 0.6667, 0.3623], ["N", 0.8333, 1.0, 0.3623], ["N", 0.6667, 0.1667, 0.3623], ["N", 0.8333, 0.5, 0.3623], ["N", 0.0, 0.8333, 0.3623], ["N", 1.0, 0.3333, 0.3623], ["H", 0.3333, 1.0, 0.3406], ["H", 0.1667, 0.1667, 0.3406], ["H", 0.3333, 0.5, 0.3406], ["H", 0.5, 0.8333, 0.3406], ["H", 0.6667, 0.6667, 0.3406], ["H", 0.6667, 0.1667, 0.3406], ["H", 0.8333, 0.5, 0.3406], ["H", 0.0, 0.8333, 0.3406], ["H", 1.0, 0.3333, 0.3406], ["Ga", 0.9969, 0.4975, 0.9994], ["Ga", 0.1669, 0.8326, 0.0021], ["Ga", 0.0018, 0.9982, 0.0008], ["Ga", 0.1671, 0.3339, 0.0003], ["Ga", 0.3337, 0.6688, 0.0012], ["Ga", 0.3352, 0.1653, 0.0001], ["Ga", 0.5027, 0.5021, 0.0008], ["Ga", 0.6714, 0.8382, 0.9987], ["Ga", 0.5042, 0.0022, 0.9986], ["Ga", 0.6645, 0.333, 0.0004], ["Ga", 0.8335, 0.6666, 0.0024], ["Ga", 0.8345, 0.1718, 0.9995], ["N", 0.1641, 0.6632, 0.0136], ["N", 0.3376, 0.9999, 0.0141], ["N", 0.1685, 0.1672, 0.013], ["N", 0.334, 0.5008, 0.0141], ["N", 0.5034, 0.8358, 0.0127], ["N", 0.4982, 0.3341, 0.0139], ["N", 0.666, 0.6703, 0.014], ["N", 0.8367, 0.0046, 0.0132], ["N", 0.6675, 0.1682, 0.014], ["N", 0.8312, 0.4983, 0.0139], ["N", 0.0005, 0.8326, 0.0154], ["N", 0.002, 0.3344, 0.0137], ["Ga", 0.1659, 0.6656, 0.0552], ["Ga", 0.3348, 0.0004, 0.0552], ["Ga", 0.1672, 0.1669, 0.0549], ["Ga", 0.3335, 0.4999, 0.0553], ["Ga", 0.5012, 0.8344, 0.0547], ["Ga", 0.4998, 0.3334, 0.0553], ["Ga", 0.6662, 0.6676, 0.0553], ["Ga", 0.8337, 0.0008, 0.0548], ["Ga", 0.6667, 0.1666, 0.0551], ["Ga", 0.833, 0.4993, 0.0553], ["Ga", 0.0002, 0.8335, 0.0561], ["Ga", 0.0001, 0.3333, 0.0551], ["N", 0.0, 0.5, 0.0689], ["N", 0.1667, 0.8333, 0.0689], ["N", 0.0, 0.0, 0.0689], ["N", 0.1667, 0.3333, 0.0689], ["N", 0.3333, 0.6667, 0.0689], ["N", 0.3333, 0.1667, 0.0689], ["N", 0.5, 0.5, 0.0689], ["N", 0.6667, 0.8333, 0.0689], ["N", 0.5, 0.0, 0.0689], ["N", 0.6667, 0.3333, 0.0689], ["N", 0.8333, 0.6667, 0.0689], ["N", 0.8333, 0.1667, 0.0689], ["Ga", 0.0, 0.5, 0.1105], ["Ga", 0.1667, 0.8333, 0.1105], ["Ga", 0.0, 0.0, 0.1105], ["Ga", 0.1667, 0.3333, 0.1105], ["Ga", 0.3333, 0.6667, 0.1105], ["Ga", 0.3333, 0.1667, 0.1105], ["Ga", 0.5, 0.5, 0.1105], ["Ga", 0.6667, 0.8333, 0.1105], ["Ga", 0.5, 0.0, 0.1105], ["Ga", 0.6667, 0.3333, 0.1105], ["Ga", 0.8333, 0.6667, 0.1105], ["Ga", 0.8333, 0.1667, 0.1105], ["N", 0.1667, 0.6667, 0.1241], ["N", 0.3333, 1.0, 0.1241], ["N", 0.1667, 0.1667, 0.1241], ["N", 0.3333, 0.5, 0.1241], ["N", 0.5, 0.8333, 0.1241], ["N", 0.5, 0.3333, 0.1241], ["N", 0.6667, 0.6667, 0.1241], ["N", 0.8333, 1.0, 0.1241], ["N", 0.6667, 0.1667, 0.1241], ["N", 0.8333, 0.5, 0.1241], ["N", 0.0, 0.8333, 0.1241], ["N", 1.0, 0.3333, 0.1241], ["Ga", 0.1667, 0.6667, 0.1658], ["Ga", 0.3333, 1.0, 0.1658], ["Ga", 0.1667, 0.1667, 0.1658], ["Ga", 0.3333, 0.5, 0.1658], ["Ga", 0.5, 0.8333, 0.1658], ["Ga", 0.5, 0.3333, 0.1658], ["Ga", 0.6667, 0.6667, 0.1658], ["Ga", 0.8333, 1.0, 0.1658], ["Ga", 0.6667, 0.1667, 0.1658], ["Ga", 0.8333, 0.5, 0.1658], ["Ga", 0.0, 0.8333, 0.1658], ["Ga", 1.0, 0.3333, 0.1658], ["N", 0.0, 0.5, 0.1794], ["N", 0.1667, 0.8333, 0.1794], ["N", 0.0, 0.0, 0.1794], ["N", 0.1667, 0.3333, 0.1794], ["N", 0.3333, 0.6667, 0.1794], ["N", 0.3333, 0.1667, 0.1794], ["N", 0.5, 0.5, 0.1794], ["N", 0.6667, 0.8333, 0.1794], ["N", 0.5, 0.0, 0.1794], ["N", 0.6667, 0.3333, 0.1794], ["N", 0.8333, 0.6667, 0.1794], ["N", 0.8333, 0.1667, 0.1794], ["Ga", 0.0, 0.5, 0.221], ["Ga", 0.1667, 0.8333, 0.221], ["Ga", 0.0, 0.0, 0.221], ["Ga", 0.1667, 0.3333, 0.221], ["Ga", 0.3333, 0.6667, 0.221], ["Ga", 0.3333, 0.1667, 0.221], ["Ga", 0.5, 0.5, 0.221], ["Ga", 0.6667, 0.8333, 0.221], ["Ga", 0.5, 0.0, 0.221], ["Ga", 0.6667, 0.3333, 0.221], ["Ga", 0.8333, 0.6667, 0.221], ["Ga", 0.8333, 0.1667, 0.221], ["N", 0.1667, 0.6667, 0.2347], ["N", 0.3333, 1.0, 0.2347], ["N", 0.1667, 0.1667, 0.2347], ["N", 0.3333, 0.5, 0.2347], ["N", 0.5, 0.8333, 0.2347], ["N", 0.5, 0.3333, 0.2347], ["N", 0.6667, 0.6667, 0.2347], ["N", 0.8333, 1.0, 0.2347], ["N", 0.6667, 0.1667, 0.2347], ["N", 0.8333, 0.5, 0.2347], ["N", 0.0, 0.8333, 0.2347], ["N", 1.0, 0.3333, 0.2347], ["H", 0.3333, 1.0, 0.2564], ["H", 0.1667, 0.1667, 0.2564], ["H", 0.3333, 0.5, 0.2564], ["H", 0.5, 0.8333, 0.2564], ["H", 0.6667, 0.6667, 0.2564], ["H", 0.6667, 0.1667, 0.2564], ["H", 0.8333, 0.5, 0.2564], ["H", 0.0, 0.8333, 0.2564], ["H", 1.0, 0.3333, 0.2564], ["O", 0.8975, 0.5876, 0.712], ["Ta", 0.1672, 0.5058, 0.8005], ["O", 0.9851, 0.4477, 0.638], ["Ta", 0.4549, 0.4317, 0.7784], ["O", 0.3119, 0.2591, 0.8476], ["Ta", 0.3424, 0.5004, 0.6646], ["O", 0.8476, 0.9664, 0.9137], ["O", 0.4621, 0.684, 0.6842], ["O", 0.8937, 0.1956, 0.9109], ["O", 0.4892, 0.2565, 0.9033], ["O", 0.8606, 0.1544, 0.6351], ["O", 0.3539, 0.3554, 0.6822], ["Ta", 0.7741, 0.7799, 0.7768], ["O", 0.6894, 0.0468, 0.7267], ["O", 0.1786, 0.3568, 0.6367], ["O", 0.7898, 0.4502, 0.9125], ["Ta", 0.3396, 0.5105, 0.945], ["Ta", 0.4119, 0.8212, 0.66], ["O", 0.9034, 0.6552, 0.8652], ["O", 0.295, 0.9729, 0.7706], ["O", 0.7622, 0.8846, 0.69], ["O", 0.1348, 0.7655, 0.7373], ["O", 0.7129, 0.8753, 0.9592], ["O", 0.0164, 0.3586, 0.789], ["O", 0.6148, 0.6217, 0.7893], ["O", 0.8515, 0.4787, 0.8243], ["O", 0.3498, 0.0634, 0.8582], ["O", 0.577, 0.9706, 0.6799], ["Ta", 0.8763, 0.3508, 0.9302], ["O", 0.5189, 0.1796, 0.6799], ["O", 0.3222, 0.4678, 0.7941], ["O", 0.6965, 0.1777, 0.7946], ["O", 0.6502, 0.3694, 0.6343], ["O", 0.9584, 0.4663, 0.9613], ["O", 0.1613, 0.1271, 0.9183], ["Ta", 0.027, 0.135, 0.8968], ["O", 0.1206, 0.8614, 0.8405], ["O", 0.1711, 0.8424, 0.9637], ["O", 0.1644, 0.4609, 0.6828], ["O", 0.6678, 0.2875, 0.7266], ["O", 0.9981, 0.1478, 0.6765], ["Ca", 0.1692, 0.0764, 0.6767], ["O", 0.7627, 0.9282, 0.7957], ["O", 0.3388, 0.5295, 0.9054], ["O", 0.1423, 0.0658, 0.8038], ["O", 0.6326, 0.4565, 0.6904], ["O", 0.5968, 0.475, 0.8663], ["Ta", 0.1909, 0.058, 0.7634], ["O", 0.1127, 0.6552, 0.8062], ["Ta", 0.6063, 0.8562, 0.7139], ["O", 0.1649, 0.0188, 0.7236], ["Ta", 0.307, 0.805, 0.7561], ["O", 0.6762, 0.1825, 0.9191], ["O", 0.8878, 0.7405, 0.8031], ["O", 0.3386, 0.9937, 0.9174], ["O", 0.8005, 0.6882, 0.7423], ["O", 0.4779, 0.4874, 0.6378], ["O", 0.0016, 0.6994, 0.6229], ["Ca", 0.0137, 0.6433, 0.6683], ["O", 0.1845, 0.3567, 0.9606], ["O", 0.169, 0.4906, 0.8413], ["O", 0.0327, 0.464, 0.906], ["O", 0.009, 0.9712, 0.9621], ["Ta", 0.1876, 0.5178, 0.8813], ["O", 0.4208, 0.8323, 0.7252], ["O", 0.8294, 0.1889, 0.9607], ["O", 0.2485, 0.7888, 0.6738], ["O", 0.309, 0.2508, 0.7623], ["O", 0.0038, 0.8379, 0.6867], ["Ta", 0.6651, 0.1651, 0.6997], ["O", 0.5351, 0.0211, 0.9592], ["Ta", 0.4746, 0.267, 0.8633], ["O", 0.8395, 0.2771, 0.6836], ["O", 0.6136, 0.2577, 0.8429], ["Ta", 0.6298, 0.9868, 0.8031], ["Ta", 0.9937, 0.7998, 0.7248], ["O", 0.8188, 0.6789, 0.9643], ["Ta", 0.1817, 0.057, 0.8417], ["O", 0.6226, 0.3101, 0.9621], ["Ca", 0.4235, 0.9156, 0.8766], ["Ta", 0.512, 0.3316, 0.6613], ["Ta", 0.7533, 0.5631, 0.8892], ["Ta", 0.8521, 0.8203, 0.939], ["O", 0.2489, 0.6243, 0.7656], ["O", 0.1265, 0.3081, 0.8819], ["O", 0.4382, 0.9437, 0.6312], ["Ta", 0.7128, 0.4836, 0.7287], ["O", 0.6505, 0.7983, 0.7463], ["O", 0.3447, 0.1851, 0.6391], ["O", 0.4657, 0.8805, 0.7833], ["O", 0.9802, 0.9139, 0.7589], ["O", 0.3374, 0.1352, 0.9609], ["O", 0.9705, 0.9612, 0.6349], ["Ta", 0.8397, 0.9848, 0.6553], ["Ta", 0.7155, 0.0229, 0.9308], ["O", 0.4905, 0.5073, 0.9611], ["O", 0.2505, 0.7028, 0.8792], ["Ta", 0.9849, 0.6844, 0.8265], ["O", 0.5784, 0.9542, 0.8392], ["O", 0.7441, 0.4426, 0.7693], ["Ta", 0.5084, 0.163, 0.9375], ["O", 0.7229, 0.6837, 0.9109], ["O", 0.5761, 0.9134, 0.9077], ["O", 0.0281, 0.0384, 0.863], ["O", 0.5216, 0.3449, 0.8032], ["O", 0.5389, 0.4729, 0.7419], ["Ta", 0.6998, 0.346, 0.8043], ["O", 0.01, 0.8394, 0.9175], ["Ta", 0.1798, 0.9688, 0.9369], ["O", 0.3382, 0.6597, 0.9617], ["O", 0.6751, 0.8683, 0.6344], ["O", 0.3473, 0.6521, 0.6354], ["Ta", 0.011, 0.3212, 0.6617]]}, "structure_after_r2scan": {"lattice_angstrom": [[9.567, 5.524, 0.0], [-9.567, 5.524, 0.0], [0.0, 0.0, 46.998]], "sites_fractional": [["Ga", 0.9975, 0.5013, 0.6], ["Ga", 0.1475, 0.8188, 0.5967], ["Ga", 0.9972, 0.998, 0.5954], ["Ga", 0.1679, 0.336, 0.597], ["Ga", 0.335, 0.6639, 0.596], ["Ga", 0.3318, 0.1653, 0.5995], ["Ga", 0.501, 0.4986, 0.5981], ["Ga", 0.667, 0.8339, 0.5962], ["Ga", 0.4914, 0.9928, 0.5954], ["Ga", 0.6638, 0.3354, 0.5966], ["Ga", 0.8531, 0.6711, 0.5969], ["Ga", 0.8337, 0.1658, 0.5961], ["N", 0.1673, 0.662, 0.5839], ["N", 0.3217, 0.9941, 0.5845], ["N", 0.1661, 0.1673, 0.5849], ["N", 0.3363, 0.499, 0.5831], ["N", 0.4999, 0.8298, 0.5823], ["N", 0.4953, 0.3307, 0.5833], ["N", 0.674, 0.6657, 0.5861], ["N", 0.8324, 0.0002, 0.5822], ["N", 0.6628, 0.1644, 0.585], ["N", 0.8327, 0.4958, 0.5831], ["N", 0.9996, 0.8404, 0.5799], ["N", 1.0, 0.3342, 0.5837], ["Ga", 0.1664, 0.6655, 0.5421], ["Ga", 0.3304, 0.9994, 0.5425], ["Ga", 0.1671, 0.1669, 0.5425], ["Ga", 0.3339, 0.4997, 0.5418], ["Ga", 0.4999, 0.8326, 0.5413], ["Ga", 0.4988, 0.3328, 0.5421], ["Ga", 0.6681, 0.6662, 0.5429], ["Ga", 0.8336, 0.0001, 0.5412], ["Ga", 0.6664, 0.1668, 0.5422], ["Ga", 0.8339, 0.4995, 0.5419], ["Ga", 1.0, 0.8343, 0.5401], ["Ga", 0.0005, 0.3343, 0.5423], ["N", 0.0, 0.5, 0.5281], ["N", 0.1667, 0.8333, 0.5281], ["N", 0.0, 0.0, 0.5281], ["N", 0.1667, 0.3333, 0.5281], ["N", 0.3333, 0.6667, 0.5281], ["N", 0.3333, 0.1667, 0.5281], ["N", 0.5, 0.5, 0.5281], ["N", 0.6667, 0.8333, 0.5281], ["N", 0.5, 0.0, 0.5281], ["N", 0.6667, 0.3333, 0.5281], ["N", 0.8333, 0.6667, 0.5281], ["N", 0.8333, 0.1667, 0.5281], ["Ga", 0.0, 0.5, 0.4865], ["Ga", 0.1667, 0.8333, 0.4865], ["Ga", 0.0, 0.0, 0.4865], ["Ga", 0.1667, 0.3333, 0.4865], ["Ga", 0.3333, 0.6667, 0.4865], ["Ga", 0.3333, 0.1667, 0.4865], ["Ga", 0.5, 0.5, 0.4865], ["Ga", 0.6667, 0.8333, 0.4865], ["Ga", 0.5, 0.0, 0.4865], ["Ga", 0.6667, 0.3333, 0.4865], ["Ga", 0.8333, 0.6667, 0.4865], ["Ga", 0.8333, 0.1667, 0.4865], ["N", 0.1667, 0.6667, 0.4729], ["N", 0.3333, 1.0, 0.4729], ["N", 0.1667, 0.1667, 0.4729], ["N", 0.3333, 0.5, 0.4729], ["N", 0.5, 0.8333, 0.4729], ["N", 0.5, 0.3333, 0.4729], ["N", 0.6667, 0.6667, 0.4729], ["N", 0.8333, 1.0, 0.4729], ["N", 0.6667, 0.1667, 0.4729], ["N", 0.8333, 0.5, 0.4729], ["N", 0.0, 0.8333, 0.4729], ["N", 1.0, 0.3333, 0.4729], ["Ga", 0.1667, 0.6667, 0.4312], ["Ga", 0.3333, 1.0, 0.4312], ["Ga", 0.1667, 0.1667, 0.4312], ["Ga", 0.3333, 0.5, 0.4312], ["Ga", 0.5, 0.8333, 0.4312], ["Ga", 0.5, 0.3333, 0.4312], ["Ga", 0.6667, 0.6667, 0.4312], ["Ga", 0.8333, 1.0, 0.4312], ["Ga", 0.6667, 0.1667, 0.4312], ["Ga", 0.8333, 0.5, 0.4312], ["Ga", 0.0, 0.8333, 0.4312], ["Ga", 1.0, 0.3333, 0.4312], ["N", 0.0, 0.5, 0.4176], ["N", 0.1667, 0.8333, 0.4176], ["N", 0.0, 0.0, 0.4176], ["N", 0.1667, 0.3333, 0.4176], ["N", 0.3333, 0.6667, 0.4176], ["N", 0.3333, 0.1667, 0.4176], ["N", 0.5, 0.5, 0.4176], ["N", 0.6667, 0.8333, 0.4176], ["N", 0.5, 0.0, 0.4176], ["N", 0.6667, 0.3333, 0.4176], ["N", 0.8333, 0.6667, 0.4176], ["N", 0.8333, 0.1667, 0.4176], ["Ga", 0.0, 0.5, 0.3759], ["Ga", 0.1667, 0.8333, 0.3759], ["Ga", 0.0, 0.0, 0.3759], ["Ga", 0.1667, 0.3333, 0.3759], ["Ga", 0.3333, 0.6667, 0.3759], ["Ga", 0.3333, 0.1667, 0.3759], ["Ga", 0.5, 0.5, 0.3759], ["Ga", 0.6667, 0.8333, 0.3759], ["Ga", 0.5, 0.0, 0.3759], ["Ga", 0.6667, 0.3333, 0.3759], ["Ga", 0.8333, 0.6667, 0.3759], ["Ga", 0.8333, 0.1667, 0.3759], ["N", 0.1667, 0.6667, 0.3623], ["N", 0.3333, 1.0, 0.3623], ["N", 0.1667, 0.1667, 0.3623], ["N", 0.3333, 0.5, 0.3623], ["N", 0.5, 0.8333, 0.3623], ["N", 0.5, 0.3333, 0.3623], ["N", 0.6667, 0.6667, 0.3623], ["N", 0.8333, 1.0, 0.3623], ["N", 0.6667, 0.1667, 0.3623], ["N", 0.8333, 0.5, 0.3623], ["N", 0.0, 0.8333, 0.3623], ["N", 1.0, 0.3333, 0.3623], ["H", 0.3333, 1.0, 0.3406], ["H", 0.1667, 0.1667, 0.3406], ["H", 0.3333, 0.5, 0.3406], ["H", 0.5, 0.8333, 0.3406], ["H", 0.6667, 0.6667, 0.3406], ["H", 0.6667, 0.1667, 0.3406], ["H", 0.8333, 0.5, 0.3406], ["H", 0.0, 0.8333, 0.3406], ["H", 1.0, 0.3333, 0.3406], ["Ga", 0.9972, 0.4979, 0.9994], ["Ga", 0.1678, 0.8341, 0.0018], ["Ga", 0.0023, 0.9989, 0.0004], ["Ga", 0.1672, 0.3346, 0.0004], ["Ga", 0.3344, 0.6696, 0.0007], ["Ga", 0.3362, 0.1667, 0.9998], ["Ga", 0.5025, 0.5027, 0.0006], ["Ga", 0.6723, 0.8391, 0.9983], ["Ga", 0.5044, 0.0042, 0.9983], ["Ga", 0.6647, 0.334, 0.9999], ["Ga", 0.8339, 0.6675, 0.0021], ["Ga", 0.835, 0.1722, 0.9994], ["N", 0.165, 0.6645, 0.0133], ["N", 0.3382, 0.0016, 0.0139], ["N", 0.1692, 0.1677, 0.0128], ["N", 0.3344, 0.5019, 0.0141], ["N", 0.5043, 0.8372, 0.0122], ["N", 0.4989, 0.3351, 0.0138], ["N", 0.6664, 0.6713, 0.0137], ["N", 0.8371, 0.0047, 0.013], ["N", 0.668, 0.1695, 0.0138], ["N", 0.8316, 0.4992, 0.0137], ["N", 0.0011, 0.8334, 0.0151], ["N", 0.0021, 0.3348, 0.0138], ["Ga", 0.166, 0.6658, 0.0551], ["Ga", 0.3349, 0.0007, 0.0551], ["Ga", 0.1672, 0.1669, 0.0548], ["Ga", 0.3334, 0.5001, 0.0553], ["Ga", 0.5013, 0.8346, 0.0545], ["Ga", 0.4998, 0.3335, 0.0552], ["Ga", 0.6662, 0.6677, 0.0552], ["Ga", 0.8338, 0.0008, 0.0547], ["Ga", 0.6666, 0.1669, 0.0549], ["Ga", 0.8329, 0.4994, 0.0552], ["Ga", 0.0002, 0.8336, 0.0559], ["Ga", 0.0001, 0.3333, 0.0551], ["N", 0.0, 0.5, 0.0689], ["N", 0.1667, 0.8333, 0.0689], ["N", 0.0, 0.0, 0.0689], ["N", 0.1667, 0.3333, 0.0689], ["N", 0.3333, 0.6667, 0.0689], ["N", 0.3333, 0.1667, 0.0689], ["N", 0.5, 0.5, 0.0689], ["N", 0.6667, 0.8333, 0.0689], ["N", 0.5, 0.0, 0.0689], ["N", 0.6667, 0.3333, 0.0689], ["N", 0.8333, 0.6667, 0.0689], ["N", 0.8333, 0.1667, 0.0689], ["Ga", 0.0, 0.5, 0.1105], ["Ga", 0.1667, 0.8333, 0.1105], ["Ga", 0.0, 0.0, 0.1105], ["Ga", 0.1667, 0.3333, 0.1105], ["Ga", 0.3333, 0.6667, 0.1105], ["Ga", 0.3333, 0.1667, 0.1105], ["Ga", 0.5, 0.5, 0.1105], ["Ga", 0.6667, 0.8333, 0.1105], ["Ga", 0.5, 0.0, 0.1105], ["Ga", 0.6667, 0.3333, 0.1105], ["Ga", 0.8333, 0.6667, 0.1105], ["Ga", 0.8333, 0.1667, 0.1105], ["N", 0.1667, 0.6667, 0.1241], ["N", 0.3333, 1.0, 0.1241], ["N", 0.1667, 0.1667, 0.1241], ["N", 0.3333, 0.5, 0.1241], ["N", 0.5, 0.8333, 0.1241], ["N", 0.5, 0.3333, 0.1241], ["N", 0.6667, 0.6667, 0.1241], ["N", 0.8333, 1.0, 0.1241], ["N", 0.6667, 0.1667, 0.1241], ["N", 0.8333, 0.5, 0.1241], ["N", 0.0, 0.8333, 0.1241], ["N", 1.0, 0.3333, 0.1241], ["Ga", 0.1667, 0.6667, 0.1658], ["Ga", 0.3333, 1.0, 0.1658], ["Ga", 0.1667, 0.1667, 0.1658], ["Ga", 0.3333, 0.5, 0.1658], ["Ga", 0.5, 0.8333, 0.1658], ["Ga", 0.5, 0.3333, 0.1658], ["Ga", 0.6667, 0.6667, 0.1658], ["Ga", 0.8333, 1.0, 0.1658], ["Ga", 0.6667, 0.1667, 0.1658], ["Ga", 0.8333, 0.5, 0.1658], ["Ga", 0.0, 0.8333, 0.1658], ["Ga", 1.0, 0.3333, 0.1658], ["N", 0.0, 0.5, 0.1794], ["N", 0.1667, 0.8333, 0.1794], ["N", 0.0, 0.0, 0.1794], ["N", 0.1667, 0.3333, 0.1794], ["N", 0.3333, 0.6667, 0.1794], ["N", 0.3333, 0.1667, 0.1794], ["N", 0.5, 0.5, 0.1794], ["N", 0.6667, 0.8333, 0.1794], ["N", 0.5, 0.0, 0.1794], ["N", 0.6667, 0.3333, 0.1794], ["N", 0.8333, 0.6667, 0.1794], ["N", 0.8333, 0.1667, 0.1794], ["Ga", 0.0, 0.5, 0.221], ["Ga", 0.1667, 0.8333, 0.221], ["Ga", 0.0, 0.0, 0.221], ["Ga", 0.1667, 0.3333, 0.221], ["Ga", 0.3333, 0.6667, 0.221], ["Ga", 0.3333, 0.1667, 0.221], ["Ga", 0.5, 0.5, 0.221], ["Ga", 0.6667, 0.8333, 0.221], ["Ga", 0.5, 0.0, 0.221], ["Ga", 0.6667, 0.3333, 0.221], ["Ga", 0.8333, 0.6667, 0.221], ["Ga", 0.8333, 0.1667, 0.221], ["N", 0.1667, 0.6667, 0.2347], ["N", 0.3333, 1.0, 0.2347], ["N", 0.1667, 0.1667, 0.2347], ["N", 0.3333, 0.5, 0.2347], ["N", 0.5, 0.8333, 0.2347], ["N", 0.5, 0.3333, 0.2347], ["N", 0.6667, 0.6667, 0.2347], ["N", 0.8333, 1.0, 0.2347], ["N", 0.6667, 0.1667, 0.2347], ["N", 0.8333, 0.5, 0.2347], ["N", 0.0, 0.8333, 0.2347], ["N", 1.0, 0.3333, 0.2347], ["H", 0.3333, 1.0, 0.2564], ["H", 0.1667, 0.1667, 0.2564], ["H", 0.3333, 0.5, 0.2564], ["H", 0.5, 0.8333, 0.2564], ["H", 0.6667, 0.6667, 0.2564], ["H", 0.6667, 0.1667, 0.2564], ["H", 0.8333, 0.5, 0.2564], ["H", 0.0, 0.8333, 0.2564], ["H", 1.0, 0.3333, 0.2564], ["O", 0.8945, 0.5877, 0.7128], ["Ta", 0.1877, 0.4936, 0.799], ["O", 0.9836, 0.4459, 0.6382], ["Ta", 0.4882, 0.4317, 0.7797], ["O", 0.3116, 0.2571, 0.8514], ["Ta", 0.3405, 0.5002, 0.6649], ["O", 0.8486, 0.9651, 0.9124], ["O", 0.4555, 0.6816, 0.6846], ["O", 0.8963, 0.194, 0.9106], ["O", 0.4969, 0.2573, 0.9007], ["O", 0.8629, 0.1513, 0.6351], ["O", 0.3534, 0.3541, 0.682], ["Ta", 0.7889, 0.7879, 0.7786], ["O", 0.6853, 0.0519, 0.7287], ["O", 0.177, 0.3555, 0.6367], ["O", 0.7998, 0.4531, 0.9117], ["Ta", 0.3383, 0.5081, 0.9446], ["Ta", 0.4072, 0.8189, 0.6614], ["O", 0.9274, 0.6436, 0.8617], ["O", 0.2907, 0.9537, 0.7743], ["O", 0.7576, 0.89, 0.6909], ["O", 0.1329, 0.7522, 0.7392], ["O", 0.7147, 0.875, 0.9585], ["O", 0.0339, 0.3439, 0.7903], ["O", 0.633, 0.6274, 0.7914], ["O", 0.8757, 0.4806, 0.8165], ["O", 0.3758, 0.075, 0.8524], ["O", 0.5658, 0.9684, 0.6826], ["Ta", 0.8826, 0.3516, 0.9298], ["O", 0.5153, 0.1826, 0.6814], ["O", 0.3419, 0.4533, 0.7933], ["O", 0.6833, 0.1649, 0.7944], ["O", 0.6495, 0.3679, 0.6346], ["O", 0.9613, 0.4654, 0.9613], ["O", 0.163, 0.1354, 0.918], ["Ta", 0.0275, 0.1308, 0.8949], ["O", 0.1421, 0.8645, 0.8378], ["O", 0.1759, 0.8496, 0.9635], ["O", 0.1624, 0.4571, 0.6831], ["O", 0.6773, 0.2983, 0.7264], ["O", 0.002, 0.1468, 0.6765], ["Ca", 0.1731, 0.0726, 0.6783], ["O", 0.7668, 0.9264, 0.799], ["O", 0.3394, 0.5234, 0.9045], ["O", 0.1532, 0.0789, 0.8035], ["O", 0.6314, 0.46, 0.6903], ["O", 0.6171, 0.4837, 0.8659], ["Ta", 0.2105, 0.0571, 0.7646], ["O", 0.1454, 0.663, 0.8011], ["Ta", 0.6063, 0.8621, 0.7168], ["O", 0.1778, 0.0132, 0.725], ["Ta", 0.2966, 0.7774, 0.7601], ["O", 0.6824, 0.1873, 0.9192], ["O", 0.9089, 0.7433, 0.8029], ["O", 0.3395, 0.0004, 0.9163], ["O", 0.806, 0.6875, 0.7445], ["O", 0.4772, 0.4867, 0.6379], ["O", 0.9999, 0.7, 0.6235], ["Ca", 0.0074, 0.6428, 0.6688], ["O", 0.1838, 0.3569, 0.9608], ["O", 0.1924, 0.4998, 0.8399], ["O", 0.0427, 0.4625, 0.9067], ["O", 0.0109, 0.9744, 0.9616], ["Ta", 0.1934, 0.5153, 0.8805], ["O", 0.4196, 0.8246, 0.7294], ["O", 0.8293, 0.1855, 0.9606], ["O", 0.2427, 0.7891, 0.674], ["O", 0.3583, 0.2406, 0.7644], ["O", 0.0024, 0.8396, 0.6885], ["Ta", 0.663, 0.167, 0.7005], ["O", 0.5315, 0.0251, 0.959], ["Ta", 0.4898, 0.2769, 0.8608], ["O", 0.8364, 0.2707, 0.6833], ["O", 0.6507, 0.2704, 0.846], ["Ta", 0.6255, 0.9762, 0.8045], ["Ta", 0.9993, 0.798, 0.7267], ["O", 0.8211, 0.681, 0.9638], ["Ta", 0.1946, 0.0607, 0.8407], ["O", 0.625, 0.3141, 0.9615], ["Ca", 0.4189, 0.9144, 0.8761], ["Ta", 0.5096, 0.3313, 0.6611], ["Ta", 0.7777, 0.5703, 0.887], ["Ta", 0.8545, 0.8211, 0.9384], ["O", 0.254, 0.5944, 0.762], ["O", 0.1141, 0.3014, 0.8785], ["O", 0.4403, 0.9413, 0.632], ["Ta", 0.7053, 0.4867, 0.7284], ["O", 0.6696, 0.8139, 0.748], ["O", 0.3458, 0.184, 0.639], ["O", 0.4574, 0.8525, 0.7871], ["O", 0.9894, 0.9155, 0.7597], ["O", 0.3408, 0.1427, 0.9603], ["O", 0.9722, 0.9576, 0.6352], ["Ta", 0.8425, 0.9829, 0.656], ["Ta", 0.7204, 0.0252, 0.93], ["O", 0.4888, 0.5063, 0.961], ["O", 0.2468, 0.6984, 0.8788], ["Ta", 0.0124, 0.686, 0.8235], ["O", 0.5837, 0.9561, 0.8409], ["O", 0.6828, 0.421, 0.7713], ["Ta", 0.5124, 0.1678, 0.9366], ["O", 0.7423, 0.689, 0.9085], ["O", 0.5775, 0.9201, 0.9073], ["O", 0.0377, 0.028, 0.8628], ["O", 0.5275, 0.3472, 0.8136], ["O", 0.5388, 0.4916, 0.741], ["Ta", 0.7006, 0.3367, 0.8072], ["O", 0.0164, 0.844, 0.9172], ["Ta", 0.1831, 0.9761, 0.9368], ["O", 0.3386, 0.658, 0.9613], ["O", 0.6785, 0.8674, 0.6348], ["O", 0.345, 0.6511, 0.6358], ["Ta", 0.0095, 0.3183, 0.6618]]}, "definitions": "The barrier for holes is the channel's valence edge less the insulator's, and that for electrons is the insulator's conduction edge less the channel's. By our own rule, the glass's valence edge passes over one filled level for every 20 anions, which in oxides usually puts it 0.2 to 0.7 eV under the highest, and with nitrogen can put it further. Its conduction edge passes over up to as many empty levels that are spread over fewer than ten atoms.", "run_times": ["r²SCAN and HSE06 on the channel's crystal (4 atoms): 11 s on 16 vCPUs (Intel Xeon).", "melt, quench and vibrations of the glass with PET-MAD, 6 runs (97 atoms): 1,862 to 2,019 s each on 4 vCPUs (AMD EPYC).", "r²SCAN relaxation of the glass in the DFT code, 6 runs (97 atoms): 222 to 972 s each on 16 vCPUs (Intel Xeon).", "levels of the glass in the DFT code, once with HSE06 and twice with dielectric-dependent PBE0, 6 runs (97 atoms): 283 to 725 s each on 16 vCPUs (Intel Xeon).", "melt and quench of the insulator on the channel with PET-MAD, 10 runs (281 atoms): 801 to 2,322 s each on 16 vCPUs (AMD EPYC, Intel Xeon).", "r²SCAN relaxation of the stack in the DFT code, 10 runs (371 atoms): 545 to 1,282 s each on 16 vCPUs (Intel Xeon)."]}